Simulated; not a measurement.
{"formula": "InTaO4", "space_group": "Pnc2", "property": "elastic stiffness", "method": {"name": "r²SCAN, from the stresses under strains of about 1% with the atoms relaxed, at 0 K", "program": "dft", "known_error": "In our tests of r²SCAN on semiconductors and insulators without moments, the bulk modulus was typically 6% from the measured one (167 crystals), and the shear modulus 4%, mostly too high (57)."}, "notes": ["The constants are the independent ones, in Voigt's notation, with x along a and y in the plane of a and b.", "The first three moduli are a polycrystal's, as Hill's means of Reuss's and Voigt's bounds, and they give the sound speeds and the Debye temperature. The hydrostatic bulk modulus is a single crystal's, in the limit of zero pressure. The minimum conductivity is Cahill's estimate of what vibrations alone would carry in the same solid fully disordered, at high temperature, and isn't the crystal's.", "An elastically stable crystal can still have unstable vibrations.", "The values leave out spin–orbit coupling.", "The remaining notes are on the crystal's structure and ground state.", "In a wide-gap oxide of Ti, V, Nb, Ta, Mo or W, the gap in r²SCAN is typically 0 to 15% below the measured edge of absorption, by our tests."], "caution": "The crystal's structure or ground state is in some doubt; see the notes after the results.", "structure": {"cell": {"a": 5.237, "b": 4.804, "c": 5.774}, "sites": [["In", "2a", 0, 0, 0], ["Ta", "2b", 0.5, 0, 0.3624], ["O", "4c", 0.1922, 0.2095, 0.2879], ["O", "4c", 0.3483, 0.7409, 0.5689]], "relaxed_in": "r²SCAN", "starting_structure": "a calculated one from the Alexandria database"}, "values": {"bulk_modulus_GPa": 182, "shear_modulus_GPa": 72.1, "young_modulus_GPa": 191, "poisson_ratio": 0.32, "elastically_stable": true, "elastic_constants_GPa": {"C11": 294, "C12": 155, "C13": 107, "C22": 274, "C23": 152, "C33": 251, "C44": 74.2, "C55": 62.4, "C66": 98.8}, "density_g_per_cm3": 8.23, "hydrostatic_bulk_modulus_GPa": 181, "bulk_modulus_bounds_GPa": [181, 183], "shear_modulus_bounds_GPa": [70.2, 74.1], "universal_anisotropy_index": 0.29, "bulk_over_shear_modulus": 2.52, "young_moduli_along_x_y_z_GPa": [203, 150, 165], "linear_compressibilities_along_x_y_z_per_TPa": [1.85, 1.25, 2.44], "longitudinal_sound_speed_km_per_s": 5.81, "transverse_sound_speed_km_per_s": 2.96, "mean_sound_speed_km_per_s": 3.32, "debye_temperature_K": 430, "minimum_lattice_thermal_conductivity_W_per_m_K": 1.2}, "measured": ["Measured on TaInO4 (P2/c): bulk modulus 179 GPa (powder, X-ray diffraction under pressure)."], "ground_state": {"method": "r²SCAN", "program": "dft", "energy_above_hull_meV_per_atom": 30, "magnetic_order": "none"}, "notes_on_the_results": {"notes": ["The remaining notes are on the crystal's structure and ground state.", "The crystal lies 30 meV per atom above another structure of this formula, a measured one (COD 4329321) in space group P2/c."]}, "run_times": {"this_property": ["r²SCAN relaxation in a fixed cell for the elastic constants, 6 runs (12 atoms, 128 k-points): from 15 s to 24 s (both of those: 5 steps) on 16 vCPUs (AMD EPYC), summing to 1.8 min.", "r²SCAN relaxation in a fixed cell for the elastic constants (12 atoms, 128 k-points, 1 step): 15 s on 4 vCPUs (AMD EPYC).", "Together these used 30 vCPU-minutes."]}}